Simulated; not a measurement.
{"formula": "Cu2ZnSiTe2S2", "space_group": "C2", "property": "point defect", "of": {"defect": "Pm on Cu's site"}, "method": {"name": "r²SCAN supercell at one k-point, searched from several starting structures in PBEsol, corrected for its size, and set against HSE06's band edges, with the 4f electrons of Pm held in the core, as many as Pm³⁺ has", "program": "VASP 6.6.1, with our DFT code for the band edges and the permittivity, and pydefect 0.10.1 for the correction", "known_error": "This sort of defect wasn't checked systematically, but donors' levels deeper than 0.1 eV were 0.4 eV from measured ones on average, and anion vacancies' 0.6 eV; any level at which the 4f shell of Pm gains or loses an electron is missing, and so is any charge that needs one; formation energies were 0.5 eV off for Schottky and Frenkel pairs, nearly all in halides, and a like calculation of neutral oxygen vacancies was 0.8 eV off."}, "notes": ["Charges from +2 to −4 were calculated, in a supercell of 48 atoms whose images lie 10.5 Å apart. There, at one mean-value k-point, away from Γ, VASP relaxed 28 defect structures with PBEsol, and then, with r²SCAN, the best at each charge that the defect held. A relaxation stops, often at its first step in the second functional, once it is predicted to gain under 4 meV more in the first or 8 meV in the second, and that gain is counted. One that runs out of steps may have up to 50 meV left. The size correction (after Kumagai and Oba) uses a static permittivity of 10.8 to 11.4 by axis.", "The band edges are HSE06's, by our DFT code, 1.8 eV apart. Aligned by the mean electrostatic potential, HSE06's valence-band top lies 0.55 eV below r²SCAN's, and its conduction-band bottom 0.12 eV above r²SCAN's, whose gap is 1.11 eV with the supercell's settings. These values leave out spin–orbit coupling, which narrows the ground state's gap by 0.07 eV. Unless it is said below, a deep level stays put while those edges move, so its depth changes by that edge's shift.", "Only the nearest neighbours are listed, so longer bonds may be left out.", "The remaining notes are on the crystal's structure and ground state.", "r²SCAN puts Cu's and Ag's filled d levels too high, so such a compound's gap is typically 0.6 to 1.1 eV too narrow, and can close."], "caution": "Some of these results are doubtful; see the notes after them.", "structure": {"cell": {"a": 12.405, "b": 5.602, "c": 5.575, "beta": 115.35}, "sites": [["Cu", "4c", 0.2496, 0, 0.3062], ["Zn", "2a", 0, 0.4745, 0], ["Si", "2b", 0, 0.0402, 0.5], ["Te", "4c", 0.1335, 0.7689, 0.871], ["S", "4c", 0.1192, 0.245, 0.383]], "relaxed_in": "r²SCAN", "starting_structure": "a calculated one from the Open Quantum Materials Database"}, "values": {"stable_charges": null, "transition_levels": null, "formation_energy_with_fermi_level_at_valence_band_top_eV": null, "formation_energy_with_fermi_level_in_mid_gap_eV": null}, "ground_state": {"method": "r²SCAN", "program": "our DFT code", "energy_above_hull_meV_per_atom": 54, "magnetic_order": "none"}, "notes_on_the_results": {"notes": ["The defect's levels aren't settled, since at a charge of −1, −3 and −4 the whole cell rearranged. Started from the same rearrangement, the perfect supercell gains nothing that matters in PBEsol, so the rearrangement is the defect's own, and reaches too far for this cell.", "The study goes on without counting those runs of the defect, so none of the numbers below is settled. That leaves no calculated state at a charge of −3 and −4, though one there may be stable. It may lie far lower, so any formation energy below may be far too high, and any charge beyond those that were calculated is a guess. As the Fermi level rises through the gap, the defect's charge goes from +2 to +1, then 0. (+2/+1) lies 1.22 eV above the valence-band top and 0.56 eV below the conduction-band bottom. (+1/0) lies 1.43 eV above the valence-band top and 0.35 eV below the conduction-band bottom.", "At a charge of +2, it has 2 S at 2.66 Å, 3 Te at 2.95 to 3.43 Å and 1 Cu at 3.01 Å, where Cu had 2 S at 2.30 Å and 2 Te at 2.57 Å, and lies 0.8 Å off the site. At a charge of +1, with one unpaired electron and 37% of the atoms' spin on one Pm, it has 2 S at 2.68 to 2.73 Å, 1 Si at 2.88 Å, 1 Cu at 2.95 Å and 3 Te at 3.03 to 3.41 Å, where Cu had 2 S at 2.30 Å and 2 Te at 2.57 Å, and lies 1.0 Å off the site. At a charge of 0, it has 2 S at 2.63 to 2.76 Å, 1 Cu at 2.96 Å and 4 Te at 3.01 to 3.38 Å, where Cu had 2 S at 2.30 Å and 2 Te at 2.57 Å, and lies 1.1 Å off the site, and one Si atom has moved 0.8 Å away from the defect's site.", "Formation energy, not settled: 3.31 eV with the Fermi level in mid-gap (1.53 eV at the valence-band top and 4.18 eV at the conduction-band bottom), under the conditions of growth that favour the defect most, with chemical potentials, counted from the elements at 0 K, of −4.70 eV for Pm and −0.06 eV for Cu, in equilibrium with solid Cu₄Si from our own calculations, solid SiS₂ from the Materials Project, solid ZnTe from the Materials Project, solid Cu₃SiTe₄ from Alexandria, solid Cu₂ZnSiS₄ from the Materials Project and solid Pm₃CuSiS₇ (structure by analogy). These energies put the crystal 54 meV per atom above its competing phases of other formulas, so it is taken as level with them, which narrows the chemical potentials' range or fixes them.", "At a charge of +1 the defect can capture a hole from the valence-band top, which frees 1.22 eV. Its luminescence isn't settled, since its levels aren't, so these numbers are only for information. The atoms then move, by 4.6 amu^½ Å in mass-weighted distance, and give 0.44 eV to phonons, so the emission peaks at 0.78 eV. By the forces that set off that motion, the phonons' mean energy is 27 meV, and so the Huang–Rhys factor is 16. That makes the band 0.26 eV wide at half its height in the cold, and 0.37 eV at 300 K. The two states' parabolas cross 0.35 eV up, which is the classical barrier to capture without light. Any error in HSE06's gap passes into these energies.", "At a charge of −1, −2, −3 and −4 at least one starting structure didn't settle, or rearranged the whole cell, and is left out. The 4f electrons of Pm are held in the core, so any band edge, level or trapping that they would bring is left out.", "These further numbers aren't settled. States at a charge of −1, −3 and −4 aren't counted, since the whole cell rearranged. If they are counted, then by r²SCAN's own states, at +2, +1, 0, −1, −2, −3 and −4, (0/−1) lies 0.01 eV below the conduction-band bottom, the uncounted state at a charge of −3 misses being stable by 0.90 eV and the uncounted state at a charge of −4 misses being stable by 1.39 eV."]}, "run_times": {"this_property": ["Our DFT code, r²SCAN single point (8 atoms, 48 k-points): 9 s on 4 vCPUs (Intel Xeon 6975P-C).", "Our DFT code, HSE06 single point with band energies (8 atoms, 100 k-points, bands at 3 k-points): 2.0 min on 16 vCPUs (AMD EPYC).", "Our DFT code, r²SCAN single point with band energies (8 atoms, 135 k-points, bands at 4 k-points): 13 s on 4 vCPUs (AMD EPYC).", "Our DFT code, r²SCAN DFPT Γ-point phonons, permittivity and Born charges with their ground state (8 atoms, 128 k-points, further k-points of its own for the field's response): 2.9 min on 4 vCPUs (AMD EPYC 9R45).", "pydefect, finite-size charge corrections, 35 runs: 2 to 4 s each on 4 vCPUs (Intel Xeon), summing to 86 s.", "Its runs, timed or not, include those on the perfect crystal, and any on an element, but not those behind its hull of competing phases."]}}